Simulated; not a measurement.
{"material": "amorphous Sb₂₅Ge₁₁Se₆₄", "nominal_atomic_percent": {"Ge": 11.0, "Sb": 25.0, "Se": 64.0}, "how_its_cells_were_made": "A learned potential (a NEP) cooled 6 melts of about 100 atoms (starting temperature 1200 K) at 0.7 K/ps, under 0.3 GPa, and another, PET-MAD, annealed them. VASP, in r²SCAN+rVV10 without spin, then relaxed each glass's atoms and volume at 0 K. The melts were cooled under a load, which was chosen to bring six trial glasses near their measured densities. So fast a quench leaves more disorder than a real glass has, and the composition may really crystallise or unmix.", "cell": "Number 4 of 6. One cell's values scatter about the glass's.", "atoms_in_the_cell": {"Ge": 11, "Sb": 26, "Se": 66}, "structure": {"method": "A learned potential's quench, last relaxed in r²SCAN+rVV10 by our DFT code.", "cubic_cell_side_angstrom": 14.635, "positions_angstrom": {"Ge": [[2.78, 5.87, 8.04], [14.36, 6.88, 9.7], [3.77, 6.09, 0.32], [4.24, 1.12, 11.23], [1.05, 1.24, 12.98], [4.05, 5.22, 11.49], [12.5, 1.05, 11.36], [7.23, 9.0, 8.89], [12.77, 12.71, 5.67], [9.68, 10.02, 14.24], [5.99, 0.56, 2.54]], "Sb": [[3.63, 0.17, 7.18], [10.5, 11.02, 2.74], [10.88, 14.5, 8.31], [12.09, 12.34, 13.01], [7.81, 5.67, 10.2], [6.69, 7.91, 2.19], [2.49, 0.79, 2.3], [8.9, 1.23, 11.55], [10.58, 9.91, 6.66], [3.53, 10.04, 12.28], [8.83, 4.3, 2.24], [6.16, 5.82, 5.97], [0.09, 9.05, 12.57], [0.73, 4.76, 5.06], [6.74, 10.73, 6.04], [14.27, 9.73, 5.26], [11.1, 7.39, 10.51], [9.39, 0.25, 3.4], [6.35, 11.65, 11.19], [9.12, 3.47, 7.32], [0.56, 3.97, 0.98], [11.68, 5.21, 4.67], [10.91, 6.47, 0.18], [3.44, 8.52, 4.6], [0.05, 0.47, 8.15], [3.73, 12.29, 3.96]], "Se": [[13.35, 3.87, 6.31], [7.14, 3.51, 8.99], [13.09, 13.46, 10.79], [0.98, 4.89, 9.29], [1.76, 13.18, 7.99], [9.55, 4.3, 14.37], [1.0, 8.84, 10.1], [10.97, 0.83, 13.15], [9.09, 13.8, 10.06], [8.19, 10.64, 1.35], [7.96, 1.44, 1.47], [4.76, 8.21, 0.4], [2.72, 10.74, 5.8], [4.03, 4.38, 6.64], [1.65, 9.15, 2.69], [10.38, 12.44, 5.7], [11.89, 8.68, 4.78], [8.56, 9.16, 5.11], [2.39, 6.07, 13.01], [14.28, 2.62, 11.66], [7.26, 14.39, 12.96], [7.08, 13.71, 4.04], [5.32, 9.03, 7.45], [10.75, 13.43, 1.72], [1.98, 14.14, 4.52], [5.38, 5.95, 3.49], [2.37, 14.32, 11.78], [5.7, 1.51, 13.08], [1.43, 7.25, 6.63], [10.01, 6.76, 2.6], [0.87, 13.62, 1.03], [6.77, 8.97, 11.17], [6.15, 5.31, 12.69], [11.03, 3.17, 3.16], [5.29, 0.28, 9.31], [5.44, 4.41, 0.14], [11.81, 9.93, 0.7], [13.81, 6.02, 3.35], [13.22, 6.33, 11.73], [7.52, 3.71, 5.26], [12.52, 10.09, 11.74], [3.97, 11.51, 10.19], [4.47, 13.93, 1.23], [8.17, 11.09, 8.37], [2.38, 5.46, 2.13], [5.35, 11.37, 13.59], [1.36, 11.28, 13.03], [3.13, 3.16, 10.71], [13.47, 11.22, 7.37], [8.69, 7.2, 8.24], [11.48, 2.13, 9.48], [1.89, 2.12, 7.37], [13.68, 11.76, 3.7], [2.47, 2.47, 14.48], [4.51, 2.3, 3.24], [10.19, 4.97, 10.82], [9.08, 0.98, 6.76], [13.27, 0.36, 5.86], [9.58, 11.68, 12.54], [2.62, 11.12, 1.87], [12.51, 7.22, 8.28], [0.44, 2.44, 3.07], [5.55, 9.85, 3.54], [14.08, 0.41, 14.52], [4.3, 6.79, 9.68], [9.12, 7.83, 13.49]]}}, "density": {"method": "The volume that VASP's r²SCAN+rVV10 gave after the learned potential's quench.", "known_error": "It was about 4% under the measured density in 32 chalcogenide glasses and films.", "g_per_cm3": 4.86}, "thermal_conductivity": {"method": "Calculated by the harmonic theory of Allen and Feldman, in r²SCAN+rVV10 without spin, by our plane-wave PAW DFT code. That relaxed the cell's atoms again at its volume, to 0.003 eV/Å, and found its force constants by perturbation theory, at 300 eV and Γ. They were interpolated to 4×4×4 wavevectors, with the long-ranged forces of the Born charges. A mode's diffusivity sums its couplings to the others by the heat flux, and we gave that sum's delta function a Gaussian's standard deviation of 0.35 meV, which is four spacings of the lower half of the modes. The modes have Bose–Einstein statistics, and the structure is frozen at every temperature. Anharmonicity, the long free paths of sound waves, any electrons' heat and a film's interfaces are left out.", "known_error": "It usually reads low, and it failed its check on changes. For about 35 chalcogenide glasses and films at room temperature, it gave a median of about 0.75 of the measured value, and 0.6 to 1.15 for eight in ten. Most bulk selenides read about 0.7, as did Ge₂Sb₂Te₅, the best-measured film, while one laboratory's films and two Te-rich glasses mostly read high. It followed the changes among bulk Ge–Ga–Se glasses, but among like tellurides it did worse than assuming none. Other temperatures are unchecked, and many such glasses soften or crystallise below 600 K.", "at_300_k_w_per_m_k": 0.144, "along_x_y_and_z_at_300_k_w_per_m_k": [0.156, 0.143, 0.134], "by_temperature_w_per_m_k": {"100 K": 0.13, "150 K": 0.138, "200 K": 0.142, "250 K": 0.143, "300 K": 0.144, "400 K": 0.145, "500 K": 0.146, "600 K": 0.146}}, "dielectric_response": {"method": "Perturbation theory in r²SCAN+rVV10 by our DFT code, on one shifted k-point, with the ions' part from the harmonic modes at Γ. One soft mode can dominate that part in a cell.", "known_error": "These weren't checked against measurements, and defect levels in a quenched cell's gap can inflate them. In 99 chalcogenide cells the electronic constant was a median 6% above that of a method in VASP, and the static one 9%. In this cell, the program warned that the k-points may be too few for this response.", "electronic_dielectric_constant": 8.94, "static_dielectric_constant": 17.9, "mean_born_charges_e": {"Ge": 2.58, "Sb": 2.98, "Se": -1.6}}, "run_times": ["r²SCAN+rVV10 relaxation, perturbation theory with a field and Allen–Feldman sums in our DFT code (103 atoms): 1,191 s on 16 vCPUs (AMD EPYC)."]}